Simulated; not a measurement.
{"formula": "HfPt2Zn", "space_group": "I4/mmm", "property": "optical response and colour of a metal", "method": {"name": "r²SCAN", "program": "dft", "known_error": "In our tests on 21 metals, its reflectance near 633 nm missed the measured one by 4 percentage points in the median, but by 19 to 28 in copper, TiN and AuAl₂, and in an earlier test by 38 in VN."}, "notes": ["The spectrum is that of independent particles, without local fields or spin–orbit coupling. The free electrons' damping isn't calculated, but taken as 0.1 eV. The transitions between bands are smeared by 0.1 eV, and their lifetimes, which would smooth peaks and dips, are left out.", "A reflectance is a flat surface's at normal incidence, and the colour is that of its mirror reflection in daylight. They and ε are means over polarisations. The film is free-standing and has that mean ε, and the sunlight is AM1.5G. The sphere is far smaller than the wavelength, and a value for a range is a mean over photon energy.", "The lowest plasmon is taken as the first energy at which ε₁ rises through zero with an ε₂ under 2, or under 5 if that zero is sharp. The strongest peak of energy loss can lie far higher. Over 8 eV ε₁ often grazes zero, so the plasmon can be many eV wide, and another zero could have counted. Its energy hasn't been tested against measurement."], "values": {"unscreened_plasma_energy_of_free_electrons_eV": 2.01, "least_unscreened_plasma_energy_over_polarisations_eV": 1.93, "polarisation_of_plasmon_and_onset": "along c", "lowest_plasmon_eV": 14.75, "interband_onset_eV": null, "reflectance_percent": {"450 nm": 55, "550 nm": 55, "633 nm": 54, "650 nm": 53}, "permittivity_at_633_nm": {"ε1": 9.6, "ε2": 25}, "interband_ε2": {"0.5 eV": 55, "0.75 eV": 39, "1 eV": 39, "1.25 eV": 32, "1.5 eV": 25, "2 eV": 25, "3 eV": 17, "5 eV": 11}, "colour_CIELAB": {"L*": 79, "a*": -1, "b*": 0, "C*": 1}, "sunlight_absorbed_by_an_opaque_piece_percent": 44, "daylight_through_a_10_nm_film_percent": 17, "width_of_hyperbolic_range_eV": 0.0, "absorption_of_a_small_sphere_in_water_um2_per_um3": {"400 to 700 nm": 11, "700 to 1350 nm": 4.1}, "mean_interband_ε2_from_800_to_2500_nm": 37}, "structure": {"cell": {"a": 4.053, "c": 7.736}, "sites": [["Hf", "2a", 0, 0, 0], ["Pt", "4d", 0, 0.5, 0.25], ["Zn", "2b", 0, 0, 0.5]], "relaxed_in": "r²SCAN", "starting_structure": "a calculated one from the Alexandria database"}, "ground_state": {"method": "r²SCAN", "program": "dft", "energy_above_hull_meV_per_atom": 21, "magnetic_order": "none"}, "notes_on_the_results": {"notes": ["The free electrons' plasma energy is 2.01 eV (1.9 across c and 2.2 along c). The plasmon is given for light polarised along c, where the crystal conducts best. That polarisation's ε₁ first rises through zero at 0.17 eV, but with an ε₂ of 180 that is too damped to count as a plasmon. The lowest zero that is sharp, or has little loss, is the plasmon at 14.75 eV.", "For light polarised along c, the ε₂ of the transitions between bands is already over 1 at 0.3 eV, the lowest energy that is looked at, so no onset is given. A clear window, in which it stays under 1 just above the plasmon, is looked for only where the plasmon lies under 5 eV.", "At 633 nm, depending on the polarisation, it reflects 51% across c and 60% along c, a contrast of 8 points by the unrounded values.", "The absorption of a small sphere of it in water has no strong, clear peak between 0.5 and 5 eV, but rises to 43 μm² per μm³ by 5 eV. The sphere's plasmon needs ε₁ near −3.5 and a small ε₂.", "From 1.98 eV to 2.88 eV, ε₁ is negative for one polarisation and positive for another, and that is the widest of several such stretches. But to count as hyperbolic it has to be larger in size than ε₂ in both, and no such range is 0.05 eV wide. Within that stretch it comes nearest at 2.43 eV, where ε is 7.4 + 24i across c and −7.4 + 24i along c.", "The remaining notes are on the crystal's structure and ground state.", "The crystal lies 21 meV per atom above another structure of this formula, one from OQMD in space group Pmmn.", "Spin–orbit coupling takes the ground state's density of states at the Fermi level from 0.09 to 0.06 per eV per atom."]}, "run_times": {"this_property": ["r²SCAN single point with independent-particle optics (4 atoms, 972 k-points, 486-point k-mesh for the optics, 73 bands, k·p interpolation between the k-points): 90 s on 4 vCPUs (Intel Xeon)."]}}